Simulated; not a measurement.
{"material": "AlN with Zn on 4.17% of the cation sites and Si on 4.17% of the cation sites, stress-free", "wanted": "its permittivity, stiffness and piezoelectric constants", "series": ["AlN with 2 X on cation sites and 2 Si on cation sites, in a cell of 48 formula units, stress-free: the element X changes", "AlN with 2 Zn on cation sites and 2 X on cation sites, in a cell of 48 formula units, stress-free: the element X changes", "Wurtzites with 2 Zn on cation sites and 2 Si on cation sites, in a cell of 48 formula units, stress-free: the host changes", "AlN with n Zn on cation sites and n Si on cation sites, in a cell of 48 formula units, stress-free: the number n changes"], "method": "Plane-wave PAW DFT in our DFT code, at 0 K, in a neutral periodic cell of 48 formula units, Al44Zn2Si2N48, with a smooth cutoff centred at 570 eV (510 in HSE06). Structures were searched with the learned potential PET-MAD, and relaxed on the forces of r²SCAN+rVV10. The cations are in one fixed quasi-random arrangement. The cell's a and c are relaxed, and it keeps its hexagonal shape. Values in r²SCAN, PBEsol, LDA and HSE06 are each relaxed again in that functional, on its own lattice. Gaps are between the last filled and the first empty level on four k-points that include Γ, after a search for lower electronic states. Optical permittivities and Born charges are by perturbation theory, on k-points that our DFT code refines. The ions' harmonic response, the stiffness and the Berry phases are by finite differences on the k-point (¼, ¼, ¼), and in HSE06 on those four points.", "definitions": "Permittivities are relative and at fixed strain, stiffnesses are at fixed field, and piezoelectric constants are the proper ones. All are those of one domain, with no part from moving walls, hopping defects or a change of phase. Axis 3 is c, from a cation to the anion that it bonds along c, and the tensors are averaged about it. d33f = e33/C33 and e31f = e31 − e33·C13/C33 are a clamped film's, kt² = e33²/(e33² + ε₀·ε33·C33), and the sound speed is the longitudinal one at open circuit. The effective polar frequency is that at which one vibration with all the Born charges' strength would give the ions' part of the permittivity. The shifts are means along axis 3, for a field or a strain along it, and linearity is tested only there. Coordinations are Hoppe's effective ones.", "known_errors": ["Mean errors of r²SCAN+rVV10 against measurements at room temperature, with marks that were set beforehand: undoped wurtzites' stiffness, 5% on 15 values (mark 10%); undoped wurtzites' piezoelectric constants, 17% on 6 values (mark 20%); undoped wurtzites' static permittivity, 8% on 5 values (mark 15%); AlScN's stiffness, 5% on 14 values (mark 10%) and 8% on 6 changes with doping (mark 50%); AlScN's piezoelectric constants e, 10% on 11 values (mark 20%) and 22% on 2 changes with doping (mark 50%); AlScN's piezoelectric constants d, 13% on 7 values (mark 30%); d33 in wurtzite alloys other than AlScN, 57% on 4 values (mark 30%), which misses; their gain in d33, 37% on 6 changes with doping (mark 50%); AlN alloys' coupling, 36% on 7 values (mark 30%) and 65% on 2 changes with doping (mark 50%), which misses; AlN alloys' sound speed, 6% on 5 values (mark 7%) and 20% on 3 changes with doping (mark 50%); AlN alloys' static permittivity, 19% on 8 values (mark 20%); wurtzites' optical permittivity, 12% on 11 values (mark 10%) and 37% on 5 changes with doping (mark 50%), which misses.", "For AlN and its alloys alone, the sizes were off by these amounts: static permittivity −35 to +15% (9 values); constants e −13 to +24% (14 values); constants d −22 to +28% (9 values); coupling −4 to +94% (7 values); stiffness −16 to +14% (19 values); optical permittivity −6 to −3% (3 values).", "Most alloys' measured values are films' or resonators', and laboratories differ by up to about half, so that error may not all be the method's. Strained films, GaN's piezoelectric constants and hosts other than AlN, GaN and ZnO weren't checked against measurements.", "Against denser k-meshes, in three alloys, the semilocal permittivities, stiffnesses and e33 moved by 0.2% at most, and the shears' e by under 2%.", "In 8 polar cells VASP, along our DFT code's patterns of shifts, differed on average by 12.6% in the ions' part of ε33, 1.2% in e33 and 0.3% in C33.", "In 12 nitride alloys, the standard deviation between two or three quasi-random arrangements was 0 to 8% in e33, 1 to 12% in d33f and 0 to 5% in ε33."], "phases": {"wurtzite": {"static_permittivity_33": {"r²SCAN+rVV10": 9.29, "r²SCAN": 9.31, "PBEsol": 9.94, "LDA": 9.67, "HSE06": 9.28}, "static_permittivity_11": {"r²SCAN+rVV10": 7.91, "r²SCAN": 7.93, "PBEsol": 8.42, "LDA": 8.21, "HSE06": 7.87}, "optical_permittivity_33": {"r²SCAN+rVV10": 4.45, "r²SCAN": 4.43, "PBEsol": 4.84, "LDA": 4.74, "HSE06": 4.36}, "optical_permittivity_11": {"r²SCAN+rVV10": 4.25, "r²SCAN": 4.24, "PBEsol": 4.61, "LDA": 4.52, "HSE06": 4.18}, "e33_C_per_m2": {"r²SCAN+rVV10": 1.45, "r²SCAN": 1.4, "PBEsol": 1.53, "LDA": 1.59, "HSE06": 1.47}, "e31_C_per_m2": {"r²SCAN+rVV10": -0.58, "r²SCAN": -0.56, "PBEsol": -0.62, "LDA": -0.65, "HSE06": -0.59}, "e15_C_per_m2": {"r²SCAN+rVV10": -0.31, "r²SCAN": -0.3, "PBEsol": -0.34, "LDA": -0.36, "HSE06": -0.32}, "d33_pm_per_V": {"r²SCAN+rVV10": 4.9, "r²SCAN": 4.7, "PBEsol": 5.7, "LDA": 5.7, "HSE06": 5.0}, "d31_pm_per_V": {"r²SCAN+rVV10": -2.0, "r²SCAN": -2.0, "PBEsol": -2.4, "LDA": -2.4, "HSE06": -2.1}, "d15_pm_per_V": {"r²SCAN+rVV10": -2.6, "r²SCAN": -2.5, "PBEsol": -3.1, "LDA": -3.2, "HSE06": -2.7}, "d33f_pm_per_V": {"r²SCAN+rVV10": 3.74, "r²SCAN": 3.63, "PBEsol": 4.27, "LDA": 4.23, "HSE06": 3.84}, "e31f_C_per_m2": {"r²SCAN+rVV10": -0.99, "r²SCAN": -0.94, "PBEsol": -1.08, "LDA": -1.12, "HSE06": -1.01}, "thickness_coupling_kt2_percent": {"r²SCAN+rVV10": 6.2, "r²SCAN": 5.8, "PBEsol": 6.9, "LDA": 7.3, "HSE06": 6.4}, "C33_GPa": {"r²SCAN+rVV10": 387, "r²SCAN": 386, "PBEsol": 357, "LDA": 375, "HSE06": 383}, "C11_GPa": {"r²SCAN+rVV10": 403, "r²SCAN": 402, "PBEsol": 374, "LDA": 392, "HSE06": 402}, "C12_GPa": {"r²SCAN+rVV10": 140, "r²SCAN": 137, "PBEsol": 136, "LDA": 143, "HSE06": 140}, "C13_GPa": {"r²SCAN+rVV10": 107, "r²SCAN": 105, "PBEsol": 106, "LDA": 112, "HSE06": 109}, "C44_GPa": {"r²SCAN+rVV10": 120, "r²SCAN": 120, "PBEsol": 109, "LDA": 113, "HSE06": 120}, "sound_speed_along_c_km_per_s": {"r²SCAN+rVV10": 11.0, "r²SCAN": 10.99, "PBEsol": 10.65, "LDA": 10.8, "HSE06": 10.96}, "gap_eV": {"r²SCAN+rVV10": 4.36, "r²SCAN": 4.37, "PBEsol": 3.66, "LDA": 3.95, "HSE06": 5.18}, "lattice_constants_A": {"r²SCAN+rVV10": [3.101, 4.98], "r²SCAN": [3.105, 4.987], "PBEsol": [3.11, 4.99], "LDA": [3.085, 4.952], "HSE06": [3.103, 4.976]}, "what_explains_them_in_r²SCAN+rVV10": {"c_over_a": 1.606, "mean_u": 0.381, "least_and_most_buckling_of_a_column_A": [0.51, 0.67], "volume_per_cation_site_A3": 20.74, "density_g_per_cm3": 3.413, "by_element": {"Al": {"coordination": 4.0, "bond_A": 1.887, "bader_charge_e": 2.5, "born_charge_11_33_e": [2.54, 2.69], "shift_against_N_pm_per_MV_per_cm": 0.21, "shift_against_N_pm_per_percent_of_strain": 0.93}, "Zn": {"coordination": 4.0, "bond_A": 2.016, "bader_charge_e": 1.1, "born_charge_11_33_e": [1.72, 1.89], "shift_against_N_pm_per_MV_per_cm": 0.2, "shift_against_N_pm_per_percent_of_strain": 0.93}, "Si": {"coordination": 4.0, "bond_A": 1.774, "bader_charge_e": 3.15, "born_charge_11_33_e": [3.05, 3.25], "shift_against_N_pm_per_MV_per_cm": 0.17, "shift_against_N_pm_per_percent_of_strain": 0.67}, "N": {"coordination": 3.9, "bond_A": 1.884, "bader_charge_e": -2.47, "born_charge_11_33_e": [-2.53, -2.68]}}, "effective_polar_frequency_11_33_per_cm": [671, 618], "ions'_part_of_the_permittivity_33": {"linear": 4.84, "between fields of ±1 MV/cm": 4.85}, "with_the_ions_clamped": {"e33_C_per_m2": -0.46, "C33_GPa": 479}, "ions'_part_of_e33_C_per_m2": {"linear": 1.91, "between strains of ±0.5%": 1.91}}, "second_code": {"method": "VASP 6.6.1, in r²SCAN+rVV10 at 600 eV on a shifted 2×2×2 k-mesh, from its own forces, stresses and Berry phases at our DFT code's structure, with the ions free only along our DFT code's patterns of shifts", "ions'_part_of_the_permittivity_33": {"our DFT code": 4.84, "VASP": 4.73}, "e33_C_per_m2": {"our DFT code": 1.45, "VASP": 1.48}, "C33_GPa": {"our DFT code": 387, "VASP": 389}}}}, "changes": {"from": "AlN, stress-free", "the wurtzite phase's static permittivity along c": {"r²SCAN+rVV10": 0.14, "r²SCAN": 0.14, "PBEsol": 0.15, "LDA": 0.14, "HSE06": 0.13, "methods_agree_on_the_sign": "yes"}, "the wurtzite phase's e33, in C/m²": {"r²SCAN+rVV10": -0.06, "r²SCAN": -0.06, "PBEsol": -0.06, "LDA": -0.05, "HSE06": -0.06, "methods_agree_on_the_sign": "yes"}, "the wurtzite phase's d33 with its plane clamped, in pm/V": {"r²SCAN+rVV10": -0.18, "r²SCAN": -0.18, "PBEsol": -0.21, "LDA": -0.2, "HSE06": -0.18, "methods_agree_on_the_sign": "yes"}, "the wurtzite phase's thickness coupling kt², in %": {"r²SCAN+rVV10": -0.6, "r²SCAN": -0.6, "PBEsol": -0.7, "LDA": -0.6, "HSE06": -0.7, "methods_agree_on_the_sign": "yes"}, "the wurtzite phase's C33, in GPa": {"r²SCAN+rVV10": 3, "r²SCAN": 2, "PBEsol": 3, "LDA": 4, "HSE06": 2, "methods_agree_on_the_sign": "yes"}}, "r²SCAN+rVV10_structure_of_the_wurtzite_phase": {"cell_A": [[9.304, 0.0, 0.0], [0.0, 10.744, 0.0], [0.0, 0.0, 9.961]], "fractional_positions": {"Al": "0.9998 0.0002 0.9999; 0.1672 0.2504 0.9991; 0.9997 0.1668 0.2496; 0.1673 0.4161 0.2490; 0.0018 0.9998 0.4997; 0.1693 0.2491 0.5006; 0.0003 0.1669 0.7497; 0.1670 0.4162 0.7480; 0.0006 0.4996 0.9988; 0.1667 0.7498 0.9991; 0.0006 0.6652 0.2510; 0.1667 0.9168 0.2508; 0.9990 0.5005 0.5023; 0.1641 0.7501 0.5014; 0.9993 0.6664 0.7498; 0.1663 0.9171 0.7514; 0.3334 0.9997 0.9973; 0.5006 0.2509 0.0007; 0.3337 0.1663 0.2497; 0.4970 0.4178 0.2479; 0.4971 0.2488 0.5016; 0.3346 0.1654 0.7512; 0.3339 0.4996 0.0002; 0.5015 0.7483 0.9977; 0.3326 0.6645 0.2497; 0.5014 0.9177 0.2510; 0.5005 0.7504 0.4997; 0.3331 0.6674 0.7477; 0.4997 0.9167 0.7507; 0.6668 0.0002 0.9995; 0.8327 0.2498 0.9990; 0.6665 0.1671 0.2504; 0.8352 0.4168 0.2503; 0.6648 0.0000 0.5006; 0.8330 0.2490 0.5009; 0.6652 0.1662 0.7493; 0.8324 0.4170 0.7496; 0.6667 0.5011 0.9990; 0.8321 0.7499 0.9982; 0.8317 0.9186 0.2518; 0.6673 0.4999 0.5004; 0.8347 0.7523 0.4993; 0.6679 0.6666 0.7490; 0.8338 0.9174 0.7495", "Zn": "0.3330 0.0004 0.5035; 0.5021 0.4160 0.7518", "Si": "0.3320 0.5007 0.5013; 0.6669 0.6668 0.2515", "N": "0.9984 0.9993 0.1901; 0.1657 0.2507 0.1897; 0.0009 0.1684 0.4402; 0.1745 0.4228 0.4426; 0.0000 0.0006 0.6908; 0.1670 0.2502 0.6906; 0.0000 0.1670 0.9406; 0.1678 0.4177 0.9386; 0.0006 0.4998 0.1905; 0.1673 0.7486 0.1902; 0.9984 0.6649 0.4403; 0.1575 0.9098 0.4366; 0.0002 0.4995 0.6914; 0.1655 0.7501 0.6913; 0.9989 0.6667 0.9417; 0.1649 0.9155 0.9427; 0.3343 0.9982 0.1890; 0.5018 0.2516 0.1920; 0.3327 0.1765 0.4349; 0.4905 0.4241 0.4425; 0.3327 0.9983 0.7058; 0.4996 0.2410 0.6873; 0.3338 0.1679 0.9432; 0.5009 0.4181 0.9545; 0.3315 0.5007 0.1906; 0.5091 0.7431 0.1932; 0.3332 0.6577 0.4423; 0.5091 0.9099 0.4362; 0.3239 0.5052 0.6758; 0.5010 0.7489 0.6888; 0.3338 0.6660 0.9393; 0.5017 0.9142 0.9431; 0.6671 0.0005 0.1896; 0.8324 0.2515 0.1899; 0.6662 0.1680 0.4401; 0.8336 0.4159 0.4393; 0.6673 0.9986 0.6912; 0.8333 0.2501 0.6911; 0.6666 0.1664 0.9406; 0.8329 0.4173 0.9418; 0.6676 0.5103 0.1959; 0.8236 0.7453 0.1940; 0.6676 0.6661 0.4293; 0.8331 0.9179 0.4406; 0.6769 0.5063 0.6848; 0.8337 0.7511 0.6890; 0.6675 0.6666 0.9395; 0.8335 0.9158 0.9412"}}, "run_times": ["one phase's search with PET-MAD, and its r²SCAN+rVV10 relaxations in our DFT code (96 atoms): 133 s on 4 vCPUs (AMD EPYC).", "one phase's search with PET-MAD, and its r²SCAN+rVV10 relaxations in our DFT code (96 atoms): 137 s on 8 vCPUs (AMD EPYC).", "r²SCAN+rVV10 relaxations and responses to fields and strains, for 1 phase, in our DFT code (96 atoms): 819 s on 8 vCPUs (AMD EPYC).", "the phases relaxed again in r²SCAN, in our DFT code, with steps from PET-MAD (96 atoms): 45 s on 4 vCPUs (AMD EPYC).", "r²SCAN relaxations and responses to fields and strains, for 1 phase, in our DFT code (96 atoms): 538 s on 8 vCPUs (AMD EPYC).", "the phases relaxed again in PBEsol, in our DFT code, with steps from PET-MAD (96 atoms): 39 s on 4 vCPUs (AMD EPYC).", "PBEsol relaxations and responses to fields and strains, for 1 phase, in our DFT code (96 atoms): 409 s on 8 vCPUs (AMD EPYC).", "the phases relaxed again in LDA, in our DFT code, with steps from PET-MAD (96 atoms): 25 s on 4 vCPUs (AMD EPYC).", "LDA relaxations and responses to fields and strains, for 1 phase, in our DFT code (96 atoms): 336 s on 8 vCPUs (AMD EPYC).", "HSE06 relaxations and responses to fields and strains, for 1 phase, in our DFT code (96 atoms): 111 s on one H100."]}